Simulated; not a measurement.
{"formula": "In2GeS4", "space_group": "C2/m", "property": "band gap under pressure", "method": {"name": "r²SCAN, from cells of slightly less and more volume with the shape and atoms relaxed, at 0 K", "program": "dft", "known_error": "In our tests of r²SCAN on nine mostly stiff crystals without moments, the gap's dE/d ln V was on average 1.0 eV from the measured one and its dE/dP 7 meV per GPa, though a soft crystal's error per GPa can be many times that."}, "caution": "The crystal's structure or ground state is in some doubt; see the notes after the results.", "structure": {"cell": {"a": 13.735, "b": 3.85, "c": 6.51, "beta": 114.57}, "sites": [["In", "4i", 0.2741, 0, 0.2865], ["Ge", "2a", 0, 0, 0], ["S", "4i", 0.1263, 0, 0.4474], ["S", "4i", 0.3612, 0, 0.007]], "relaxed_in": "r²SCAN", "starting_structure": "a calculated one from the Alexandria database"}, "values": {"gap_slope_with_pressure_meV_per_GPa": -37.1, "gap_slope_with_log_volume_eV": 2.12, "least_direct_gap_slope_with_log_volume_eV": 4.34, "hydrostatic_bulk_modulus_GPa": 57.1}, "ground_state": {"method": "r²SCAN", "program": "dft", "energy_above_hull_meV_per_atom": 80, "band_gap_eV": 0.77, "magnetic_order": "none"}, "notes_on_the_results": {"notes": ["With 2% less and more volume (steps of 0.02 in ln V), and the shape and atoms relaxed, the pressure changes by +1.20 and −1.09 GPa, which is a bulk modulus of 57.1 GPa. Each 1% of volume changes a by 0.42%, b by 0.32% and c by 0.20%, and the angles too.", "The r²SCAN gap changes by −44 meV when squeezed and by +40 meV when stretched, so dE/d ln V is 2.12 eV and dE/dP is −37.1 meV per GPa.", "The least direct gap changes by −88 meV when squeezed and by +86 meV when stretched, so its dE/d ln V is 4.34 eV and its dE/dP is −76.0 meV per GPa.", "The remaining notes are on the crystal's structure and ground state.", "Another structure of this formula, one built by analogy with a form of PbIn₂S₄, in space group Pnma, lies 38 meV per atom below the crystal.", "At its size, the gap in r²SCAN is typically 20 to 40% too narrow, by our tests, and can be under half the real one."]}, "run_times": {"this_property": ["r²SCAN relaxation in a fixed cell, 7 runs (7 atoms, 240 k-points): from 7 s (1 step) to 13 s (5 steps) on 16 vCPUs (AMD EPYC), summing to 69 s.", "r²SCAN single point with band energies, 3 runs (7 atoms, 144 k-points, bands at 76 k-points): 13 to 14 s each on 4 vCPUs (AMD EPYC), summing to 40 s.", "Together these used 21 vCPU-minutes."]}}